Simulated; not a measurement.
{"fragment": "SiH3SiHSiH3", "formula": "Si3H7", "covered_by": "O*, 12 in the cell, or 12.3 a nm²", "face": "CsCl-type RuSi(110)", "about": "Part of a network of reactions for the thermal atomic layer deposition of RuSi on itself. The slab was cut from the crystal at rev-vdW-DF2's lattice (a = 2.931 Å), and is 6.3 Å thick, with its lowest 50% of atoms held and Ru and Si outermost. In rev-vdW-DF2 it had the lowest surface energy of 8 endings of 5 low-index faces that aren't polar, each in its smallest cell, at chemical potentials midway between those of the film's equilibria with its two neighbouring solids. In rev-vdW-DF2's tests of this slab with Cl, CO and an adatom, a finer k-mesh than the energies' moved an energy of adsorption by up to 0.03 eV (1.5%), a wider cell (where the site was the same) by 0.02 eV (1.1%), and more held layers by 0.04 eV (2.2%), where the percentages are of those energies' mean size. The film is taken to be this form of the crystal, though it may grow in another, or be amorphous.", "method": "Plane-wave PAW DFT in our DFT code. rev-vdW-DF2 made the structures and vibrations, from starts that learned potentials proposed, and r²SCAN+rVV10, optB88-vdW and RPBE are single points on those structures. optB88-vdW is close kin to rev-vdW-DF2, so their agreement shows little. RPBE has no dispersion, so it binds large fragments too weakly, to the slab and to each other. A star marks what is adsorbed. Energies are electronic, with no zero-point energy unless they say so. PET-MAD ran with D3 dispersion. The slab is Ru32Si32, with its lowest 32 atoms held, in a cell of 0.97 nm² by 25 Å, with a dipole correction. Its k-mesh is 2×2 shifted for structures and 3×3 for energies, which are extrapolated from a Gaussian smearing of 0.2 eV. Each energy had a search for lower electronic states. rev-vdW-DF2's also tested for a magnet, and the other methods have spin only where it found one. In a bond or a structure the slab's atoms are marked (s) and the layer's (l), and z is from the slab's highest atom under the layer alone. Atoms count as bonded within 1.22 times the sum of their covalent radii plus 0.1 Å, and hollows of different stacking aren't told apart. Wavenumbers are with the slab held still, so by the reduced mass the stretch of a bond to one of its atoms is too low, by up to about half where that atom is much the lighter. The layer is held still too, so the stretch of a heavy atom's bond to one of its light atoms can be several times too low. The layer's copies are spectators, and whatever the equation names is added to them. Every structure has that same count, which stay whole on the slab but are arranged anew, and its energy is taken against the layer alone, as its own search arranged it, which needn't be the lowest way. What is added can squeeze the spectators into the rest of a small cell, which can cost more than on a wide face at this coverage. Only a metal atom that is added, bare or in a complex, may bond to spectators, and not if one of its ligands is their like. Any other bond to one counts as another species, and so as another step. Whether such a layer would form, or last at a process's temperature, isn't tested here.", "the_layer_alone_in_rev-vdW-DF2": {"copies_by_their_bonds": {"O to 2 Si": 6, "O to 2 Ru and 1 Si": 4, "O to 1 Ru and 2 Si": 2}, "it_rebuilds_the_face": "It moves atoms of the slab by up to about 1.5 Å."}, "known_errors": ["Against 9 binding energies of H, O and small molecules on Ru, Rh and Ir, derived from measurements, the mean absolute error was 0.33 eV (29% of the mean size) in rev-vdW-DF2, 0.49 (43%) in r²SCAN+rVV10, 0.33 (29%) in optB88-vdW and 0.29 (25%) in RPBE. In rev-vdW-DF2, all of them were too strong. RPBE's error is mostly that of NH₃ and two alkanes, which it binds too weakly or not at all. In rev-vdW-DF2, 7 differences between them of over 0.2 eV (0.61 on average) were 25% off, and 100% had the right sign. So rev-vdW-DF2 missed our pass mark (0.2 eV and 25%, with differences under 50% off and 85% right in sign). Trends between faces are barely tested. No measured case had a halogen, a precursor or a large ligand, or was on Mo or a compound.", "That check is of clean faces. Among spectators only two values were checked, water's binding among O on Ru and CO's barrier to burning among O on Rh (with 0.44 of a layer, against the measured 0.5), and the mean absolute error was 0.18 eV (20% of the mean size) in rev-vdW-DF2, 0.33 (37%) in r²SCAN+rVV10, 0.18 (21%) in optB88-vdW and 0.27 (30%) in RPBE. These are too few for a pass.", "A lower arrangement may exist. A fragment that is no step's reactant has seldom had such a start.", "Of 161 random states and tops on covered faces, a search twice as long from another seed found one lower by over 0.1 eV for 29 (18%), by 1.12 eV at most, and only a higher one for 25. It found one for 1 of the 2 that had none.", "In 14 random cases with no spin in the narrower cells, VASP's r²SCAN+rVV10 gave the saddles' heights over their two ends within 0.008 eV of this program's on average (1.0% of their mean size), and 0.04 eV at worst."], "search": "The learned potential PET-MAD relaxed 128 starts, and then 128 changes to the lowest. One more had DFT's state on the clean face, held while the spectators settled. Some were set aside, as it bonded to a spectator (67 starts); one of the slab's atoms left its site (11 starts); a spectator rose out of contact with the slab (3 starts); it broke up (2 starts); two spectators came within bonding distance (1 start). Another learned potential relaxed the lowest again. DFT relaxed 5 of the proposed structures.", "reaction": "3 SiH4(g) → SiH3SiHSiH3* + 2.5 H2(g)", "its_energy_eV": {"covered": {"rev-vdW-DF2": -0.77, "r²SCAN+rVV10": -0.89, "optB88-vdW": -0.71, "RPBE": 0.71, "range": "1.60 eV, 208% of their mean size (0.18 eV without RPBE)", "signs": "differ, but only by RPBE's"}, "clean": {"rev-vdW-DF2": -3.13, "r²SCAN+rVV10": -3.45, "optB88-vdW": -2.6, "RPBE": -1.67}}, "rise_from_the_clean_face_eV": {"rev-vdW-DF2": 2.36, "r²SCAN+rVV10": 2.56, "optB88-vdW": 1.89, "RPBE": 2.38, "range": "0.67 eV, 29% of their mean size (0.67 eV without RPBE)", "signs": "agree"}, "in_rev-vdW-DF2": {"bonded": "Si to 2 Ru and 2 Si; H to 1 Ru", "bonded_on_the_clean_face": "Si to 2 Ru and 1 Si (×2); H to 1 Ru (×3); Si to 2 Ru", "bonds_to_the_slab_Å": {"Si5–Ru(s)": [2.51, 2.91], "Si5–Si(s)": [2.62, 2.73], "H6–Ru(s)": [1.78]}, "own_bonds_Å": {"Si1–H2": 1.5, "Si1–H3": 1.49, "Si1–H4": 1.49, "Si1–Si5": 2.39, "Si5–H6": 1.64, "Si5–Si7": 2.38, "Si7–H8": 1.5, "Si7–H9": 1.5, "Si7–H10": 1.49}, "bader_charge_e": 0.2, "bader_charges_e": {"Si1": 2.06, "Si5": 0.39, "Si7": 2.05}, "work_function_eV": {"the_layer_alone": 5.43, "with_it": 5.12}, "wavenumbers_cm-1": "59 70 86 132 145 152 195 208 254 392 408 463 491 497 534 576 813 836 895 908 912 928 1223 1401 2126 2132 2145 2162 2180 2188", "to_the_nearest_spectators_Å": ["H6–O(l) 2.54", "H6–O(l) 2.56", "H10–O(l) 2.80"], "structure_Å": "Si1 0.00 0.00 2.37; H2 0.41 0.67 3.65; H3 -1.48 0.11 2.24; H4 0.46 -1.41 2.40; Si5 1.13 1.22 0.65; H6 -0.04 2.34 0.39; Si7 2.47 2.58 2.07; H8 3.23 1.60 2.90; H9 1.48 3.29 2.94; H10 3.39 3.57 1.46; Si(s) 1.95 2.63 -1.54; Si(s) -0.02 -0.13 -1.27; Ru(s) 2.35 0.18 -1.28; Ru(s) -0.56 2.54 -1.31; O(l) -2.02 3.66 1.26; O(l) -2.38 1.88 -0.54; O(l) 5.80 3.59 0.03"}, "doubts": ["Some of these results are doubtful; see the notes after them."], "notes_on_the_results": {"doubts": ["SiH3SiHSiH3*, with the layer, moves an atom of the slab by about 2.06 Å, so it doesn't simply lie on the face as that was cut.", "In rev-vdW-DF2 1 of 6 starts of SiH3SiHSiH3* on the clean face didn't stay as they were. The lowest of those became SiH3SiHSiH2* + H*, 0.81 eV above the given state, which may be short-lived."]}, "run_times": ["a search for a fragment's layers with the learned potential PET-MAD (84 atoms): 2,364 s on 16 vCPUs (AMD EPYC).", "anneals by molecular dynamics, and relaxations with a learned potential, and not DFT (76 atoms): 105 s on one shared H100.", "relaxations with a learned potential, and not DFT, 2 runs (76 to 86 atoms): 1 to 3 s each on one shared H100.", "rev-vdW-DF2 relaxation of a slab in our DFT code, 9 runs (76 to 86 atoms): 44 to 217 s each on 16 vCPUs (AMD EPYC, Intel Xeon).", "rev-vdW-DF2 single point on a slab in our DFT code, with a search for lower electronic states, 6 runs (76 to 86 atoms): 23 to 358 s each on 16 vCPUs (AMD EPYC, Intel Xeon).", "a search for a fragment's poses with the learned potential PET-MAD (74 atoms): 534 s on 16 vCPUs (AMD EPYC).", "a search for a fragment's poses among spectators with the learned potential PET-MAD (86 atoms): 877 s on 16 vCPUs (AMD EPYC).", "a search for spectators' places around a held fragment with the learned potential PET-MAD (86 atoms): 272 s on 16 vCPUs (Intel Xeon).", "r²SCAN+rVV10 single point on a slab in our DFT code, with a search for lower electronic states, 3 runs (76 to 86 atoms): 94 to 145 s each on 16 vCPUs (AMD EPYC, Intel Xeon).", "optB88-vdW single point on a slab in our DFT code, with a search for lower electronic states, 3 runs (76 to 86 atoms): 31 to 49 s each on 16 vCPUs (AMD EPYC, Intel Xeon).", "RPBE single point on a slab in our DFT code, with a search for lower electronic states, 3 runs (76 to 86 atoms): 25 to 35 s each on 16 vCPUs (AMD EPYC).", "rev-vdW-DF2 force constants of an adsorbate by finite differences in our DFT code, 2 runs (86 atoms): 274 to 458 s each on 16 vCPUs (AMD EPYC, Intel Xeon)."]}